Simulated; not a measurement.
{"material": "amorphous Ca₀.₈Ge₀.₂O₁.₂ on SiGe", "family": "amorphous insulators on silicon, germanium and other cubic channels", "design": {"channel": "SiGe", "host": "Ca", "guest": "Ge", "share": 0.2, "nitrogen": 0}, "what": "one cell of amorphous Ca₀.₈Ge₀.₂O₁.₂", "formula": "Ca40Ge10O60", "method": "Quenched from the melt with the learned potential PET-MAD, which also gave the vibrations, and relaxed with its cell in r²SCAN (our DFT code). The gap with vibrations is from one snapshot, so its difference from the gap at rest is noisy. A gap is at Γ. It passes over one filled level for every 20 anions, and up to as many empty ones that are spread over fewer than ten atoms. Our DFT code is version 0.2.0, and VASP is version 6.6.1, in our patched build r10. PET-MAD gives forces in two ways, as the gradient of its energy and by a quicker direct prediction, which needn't agree with it. This cell was quenched with the gradient, and the glasses in the method's own check against measurements with the direct forces. The optical permittivity is from r²SCAN in VASP.", "check_against_measurements": {"summary": "This method failed its check, against internal photoemission from one group on 12 channels and photoemission from seven groups on silicon. Between channels, a change in the insulator's conduction edge over the channel's valence edge was 0.68 eV off (root mean square), where 0.5 was allowed and predicting no change gives 0.70. A change of insulator was 0.69 eV off for electrons, against 0.64, and 0.87 for holes, against 0.92. Without silica, both were about twice as far off as predicting no change. Against internal photoemission, the conduction edges of insulators other than silica lay 0.5 eV too low on silicon, on average, and 0.5 eV too high on germanium. Barriers for holes were 0.7 eV too high on average, and Al₂O₃'s and HfO₂'s on silicon 0.9 to 2.3 eV too high. Nine of the alloy channels weren't compared, SiGe among them. The channel's gap, which the barrier for electrons subtracts, is unchecked, as are the density, the permittivity and the bonds.", "properties": {}}, "caveats": ["By our own rule, a cell is partly crystallised if its cations' strongest Bragg peak is over half a perfect crystal's. Glassy ones have 0.15 to 0.4 of it, and some lie between.", "The hybrid's gaps of these glasses can miss those of real films by about 2 eV either way. Silica's is 9.9 eV against a measured 8.9 (Afanas'ev and Stesmans, 2000)."], "quench_ps": 13.8, "partly_crystallised": false, "density_g_cm3": 3.105, "optical_permittivity_zz": 3.023, "gap_ev": {"r2scan": 3.178, "hse06": 4.163, "dielectric_dependent_pbe0": 5.611, "dielectric_dependent_pbe0_with_vibrations": 5.229}, "cations": {"Ca": {"anions_around": 5.175, "median_bond_angstrom": 2.343}, "Ge": {"anions_around": 4.0, "median_bond_angstrom": 1.763}}, "largest_force_left_ev_angstrom": 0.03, "structure_from_learned_potential": {"lattice_angstrom": [[12.082, 0.0, 0.0], [0.0, 12.082, 0.0], [0.0, 0.0, 12.082]], "sites_fractional": [["Ca", 0.2235, 0.8752, 0.7061], ["O", 0.4848, 0.0136, 0.4149], ["O", 0.3733, 0.1287, 0.7244], ["Ca", 0.0941, 0.7712, 0.4773], ["O", 0.1945, 0.2884, 0.6713], ["Ca", 0.5464, 0.4829, 0.7287], ["O", 0.2219, 0.0834, 0.3229], ["O", 0.7175, 0.9156, 0.9504], ["Ca", 0.0465, 0.9098, 0.9181], ["O", 0.8115, 0.9188, 0.7228], ["Ge", 0.3166, 0.0228, 0.949], ["O", 0.0374, 0.8537, 0.7362], ["Ge", 0.4554, 0.0105, 0.7352], ["Ca", 0.0691, 0.4722, 0.059], ["O", 0.0863, 0.4935, 0.6859], ["Ca", 0.4249, 0.8234, 0.1531], ["Ge", 0.6951, 0.2881, 0.6856], ["Ca", 0.1934, 0.1729, 0.81], ["Ge", 0.2299, 0.6743, 0.9885], ["O", 0.909, 0.5604, 0.161], ["Ca", 0.285, 0.5669, 0.5441], ["O", 0.1802, 0.5582, 0.9152], ["O", 0.5402, 0.4176, 0.9062], ["Ca", 0.7033, 0.3417, 0.9785], ["O", 0.716, 0.4228, 0.6312], ["Ca", 0.7115, 0.6342, 0.2323], ["O", 0.7723, 0.2685, 0.8072], ["Ca", 0.158, 0.9437, 0.1776], ["O", 0.0078, 0.8682, 0.0905], ["Ca", 0.3771, 0.2895, 0.6168], ["O", 0.3971, 0.5408, 0.3342], ["O", 0.8703, 0.542, 0.4683], ["Ca", 0.5767, 0.0071, 0.0141], ["Ca", 0.7355, 0.4132, 0.4322], ["Ca", 0.5316, 0.7573, 0.6423], ["O", 0.4055, 0.2783, 0.4423], ["Ca", 0.7383, 0.7687, 0.8386], ["Ca", 0.0014, 0.7228, 0.2088], ["O", 0.6315, 0.567, 0.3931], ["O", 0.824, 0.7009, 0.9914], ["O", 0.0998, 0.6396, 0.351], ["Ge", 0.832, 0.5638, 0.0347], ["Ca", 0.3642, 0.8835, 0.4578], ["O", 0.7443, 0.0526, 0.3982], ["O", 0.6525, 0.8183, 0.5205], ["Ca", 0.7491, 0.1843, 0.2552], ["Ca", 0.2439, 0.2786, 0.3541], ["O", 0.0171, 0.1041, 0.418], ["O", 0.1397, 0.3983, 0.4727], ["O", 0.1275, 0.3162, 0.9216], ["Ca", 0.4707, 0.367, 0.2917], ["Ca", 0.257, 0.6471, 0.2605], ["O", 0.6275, 0.2903, 0.3327], ["Ca", 0.6194, 0.9067, 0.3408], ["O", 0.7238, 0.1859, 0.5874], ["O", 0.8584, 0.0459, 0.1685], ["Ca", 0.5347, 0.588, 0.9653], ["O", 0.5426, 0.7255, 0.2687], ["O", 0.8737, 0.3028, 0.3541], ["O", 0.1902, 0.9478, 0.525], ["O", 0.3553, 0.2532, 0.2058], ["Ca", 0.7896, 0.709, 0.4671], ["Ca", 0.7075, 0.9831, 0.5769], ["O", 0.4064, 0.8972, 0.6592], ["Ge", 0.5016, 0.6343, 0.3769], ["O", 0.629, 0.173, 0.9684], ["Ge", 0.1302, 0.0133, 0.4109], ["O", 0.3003, 0.8266, 0.2847], ["Ca", 0.0056, 0.228, 0.2542], ["Ca", 0.2169, 0.2481, 0.0841], ["O", 0.8857, 0.2499, 0.0735], ["Ge", 0.9129, 0.8325, 0.667], ["Ge", 0.0929, 0.3694, 0.6065], ["O", 0.4357, 0.6931, 0.4936], ["O", 0.5966, 0.0244, 0.7239], ["Ca", 0.7538, 0.0651, 0.844], ["O", 0.4376, 0.9713, 0.8819], ["Ca", 0.2318, 0.4319, 0.8034], ["Ca", 0.4882, 0.2402, 0.8747], ["O", 0.0769, 0.1143, 0.1127], ["Ca", 0.4035, 0.0757, 0.2523], ["O", 0.3699, 0.6754, 0.033], ["Ca", 0.5647, 0.1727, 0.4623], ["O", 0.1495, 0.6523, 0.1092], ["O", 0.3264, 0.1683, 0.9506], ["O", 0.8906, 0.4659, 0.9451], ["O", 0.1165, 0.3646, 0.2108], ["Ca", 0.8897, 0.9524, 0.3443], ["O", 0.9173, 0.8452, 0.5218], ["O", 0.9362, 0.0804, 0.9211], ["Ca", 0.8877, 0.1972, 0.503], ["O", 0.2023, 0.9984, 0.8632], ["O", 0.5876, 0.66, 0.7972], ["O", 0.1993, 0.7104, 0.6198], ["O", 0.6925, 0.5285, 0.0713], ["Ca", 0.0909, 0.6631, 0.7649], ["O", 0.1884, 0.777, 0.8956], ["O", 0.8088, 0.7874, 0.278], ["Ca", 0.0051, 0.4781, 0.3531], ["O", 0.9599, 0.3169, 0.6288], ["O", 0.3679, 0.4694, 0.6764], ["Ca", 0.9461, 0.2953, 0.8836], ["O", 0.3189, 0.973, 0.0827], ["O", 0.8807, 0.6924, 0.7012], ["O", 0.5499, 0.2881, 0.6992], ["Ca", 0.8213, 0.869, 0.0924], ["O", 0.5441, 0.9639, 0.1829], ["Ge", 0.9381, 0.112, 0.0635], ["Ca", 0.8843, 0.5064, 0.6467], ["O", 0.069, 0.9003, 0.3364]]}, "structure_after_r2scan": {"lattice_angstrom": [[12.306, 0.148, -0.069], [0.148, 12.103, 0.009], [-0.069, 0.009, 11.812]], "sites_fractional": [["Ca", 0.2273, 0.8728, 0.7113], ["O", 0.4749, 0.0161, 0.4156], ["O", 0.3795, 0.1326, 0.7235], ["Ca", 0.0939, 0.7693, 0.4808], ["O", 0.2074, 0.2959, 0.6606], ["Ca", 0.5536, 0.4832, 0.7272], ["O", 0.1999, 0.0908, 0.3275], ["O", 0.7187, 0.9153, 0.9532], ["Ca", 0.05, 0.9173, 0.914], ["O", 0.8141, 0.916, 0.728], ["Ge", 0.3147, 0.0286, 0.9478], ["O", 0.0401, 0.8514, 0.7313], ["Ge", 0.4562, 0.0105, 0.735], ["Ca", 0.0727, 0.4724, 0.0526], ["O", 0.0944, 0.4984, 0.6642], ["Ca", 0.4139, 0.8253, 0.1466], ["Ge", 0.6994, 0.2854, 0.6845], ["Ca", 0.1956, 0.1792, 0.8017], ["Ge", 0.2308, 0.6735, 0.9864], ["O", 0.921, 0.5536, 0.1608], ["Ca", 0.3065, 0.5798, 0.5463], ["O", 0.1814, 0.5605, 0.9085], ["O", 0.5424, 0.4176, 0.9065], ["Ca", 0.7054, 0.3337, 0.9837], ["O", 0.7228, 0.4184, 0.6279], ["Ca", 0.7071, 0.6516, 0.2153], ["O", 0.7714, 0.2657, 0.8116], ["Ca", 0.1494, 0.9447, 0.1785], ["O", 0.0094, 0.863, 0.0853], ["Ca", 0.3873, 0.2918, 0.6169], ["O", 0.4054, 0.5436, 0.3364], ["O", 0.8717, 0.5374, 0.4712], ["Ca", 0.5771, 0.0051, 0.0136], ["Ca", 0.7347, 0.4177, 0.4237], ["Ca", 0.541, 0.7669, 0.6443], ["O", 0.4063, 0.2833, 0.4398], ["Ca", 0.7416, 0.765, 0.8459], ["Ca", 0.0044, 0.7201, 0.2081], ["O", 0.6403, 0.5796, 0.3883], ["O", 0.8014, 0.6961, 0.017], ["O", 0.1055, 0.6333, 0.3554], ["Ge", 0.8342, 0.5551, 0.0389], ["Ca", 0.3595, 0.8865, 0.4605], ["O", 0.7262, 0.0477, 0.3905], ["O", 0.6578, 0.8213, 0.5193], ["Ca", 0.7503, 0.1875, 0.2561], ["Ca", 0.2436, 0.2784, 0.3564], ["O", 0.9997, 0.0917, 0.4347], ["O", 0.0902, 0.3464, 0.4609], ["O", 0.1286, 0.3201, 0.9149], ["Ca", 0.4671, 0.3647, 0.2854], ["Ca", 0.259, 0.6471, 0.2619], ["O", 0.6249, 0.2936, 0.3314], ["Ca", 0.609, 0.9095, 0.3402], ["O", 0.7344, 0.1812, 0.5882], ["O", 0.8627, 0.0501, 0.172], ["Ca", 0.5378, 0.5856, 0.9678], ["O", 0.5379, 0.728, 0.2584], ["O", 0.8686, 0.2992, 0.3519], ["O", 0.1879, 0.9465, 0.5291], ["O", 0.3498, 0.2507, 0.2049], ["Ca", 0.7891, 0.7063, 0.4619], ["Ca", 0.7128, 0.9835, 0.5778], ["O", 0.4051, 0.8979, 0.6604], ["Ge", 0.5079, 0.6383, 0.3724], ["O", 0.6266, 0.1705, 0.9714], ["Ge", 0.1187, 0.0114, 0.4177], ["O", 0.2949, 0.828, 0.2848], ["Ca", 0.0147, 0.2232, 0.2721], ["Ca", 0.2101, 0.2459, 0.0831], ["O", 0.8757, 0.2539, 0.0644], ["Ge", 0.9133, 0.8293, 0.67], ["Ge", 0.0905, 0.3639, 0.6071], ["O", 0.4467, 0.6997, 0.4929], ["O", 0.5956, 0.0154, 0.7241], ["Ca", 0.7539, 0.0649, 0.8469], ["O", 0.435, 0.9716, 0.8852], ["Ca", 0.2375, 0.4351, 0.7971], ["Ca", 0.4893, 0.2429, 0.8764], ["O", 0.0707, 0.119, 0.1128], ["Ca", 0.3914, 0.0729, 0.2512], ["O", 0.3684, 0.6701, 0.0322], ["Ca", 0.5679, 0.1699, 0.4577], ["O", 0.1525, 0.6502, 0.1086], ["O", 0.3259, 0.173, 0.9479], ["O", 0.899, 0.4765, 0.9342], ["O", 0.1157, 0.3618, 0.2093], ["Ca", 0.8821, 0.9526, 0.3528], ["O", 0.9144, 0.8376, 0.5215], ["O", 0.9329, 0.0773, 0.9208], ["Ca", 0.9, 0.2177, 0.5169], ["O", 0.2027, 0.0053, 0.8582], ["O", 0.5942, 0.6586, 0.7984], ["O", 0.2091, 0.7119, 0.6207], ["O", 0.7017, 0.5108, 0.0767], ["Ca", 0.0947, 0.6637, 0.7605], ["O", 0.1908, 0.7801, 0.8945], ["O", 0.8112, 0.7887, 0.2768], ["Ca", 0.9996, 0.4776, 0.3451], ["O", 0.9706, 0.3135, 0.6684], ["O", 0.3771, 0.4716, 0.6784], ["Ca", 0.9467, 0.2981, 0.8739], ["O", 0.3051, 0.9788, 0.0839], ["O", 0.8864, 0.6908, 0.7118], ["O", 0.5574, 0.2869, 0.6954], ["Ca", 0.8283, 0.8745, 0.0946], ["O", 0.5275, 0.9624, 0.1794], ["Ge", 0.9343, 0.119, 0.0635], ["Ca", 0.8855, 0.5076, 0.654], ["O", 0.0629, 0.8991, 0.3382]]}, "run_times": ["r²SCAN and HSE06 on the channel's crystal in our DFT code (8 atoms): 40 s on 16 vCPUs (AMD EPYC).", "melt and quench of the insulator on the channel with PET-MAD, 10 runs (236 atoms): 780 to 1,781 s each on 16 vCPUs (AMD EPYC, Intel Xeon).", "r²SCAN relaxation of the stack in our DFT code, 10 runs (236 atoms): 218 to 435 s each on 16 vCPUs (AMD EPYC, Intel Xeon).", "melt, quench and vibrations of the glass with PET-MAD, on its energy's gradient, 6 runs (110 atoms): 3,558 to 3,874 s each on 4 vCPUs (AMD EPYC).", "r²SCAN relaxation of the glass in our DFT code, 6 runs (110 atoms): 79 to 271 s each on 16 vCPUs (AMD EPYC).", "levels of the glass in our DFT code, once with HSE06 and twice with dielectric-dependent PBE0, 6 runs (110 atoms): 296 to 1,236 s each on 16 vCPUs (AMD EPYC, Intel Xeon)."]}